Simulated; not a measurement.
{"formula": "Rb3P6N11", "space_group": "P4_132", "property": "large polarons", "method": {"name": "r²SCAN, by Fröhlich's model and Feynman's solution of it, from the band masses, the Born charges and the vibrations at Γ", "program": "dft", "known_error": "In our tests on six simple semiconductors and halides, the electrons' coupling lay within 20% of the value that follows from measurements in five (listed by Devreese, arXiv:cond-mat/0004497) and was half of it in CuCl (whose measured phonon we took from memory), and holes, edges of d or f bands and compounds of Pb, Bi or Po weren't tested."}, "notes": ["Masses are in electron masses, at the polar phonons' energy from each band edge, and α is the Fröhlich coupling. The model leaves out short-range forces, which can trap a carrier whatever its α.", "The remaining notes are on the crystal's structure and ground state.", "The gap in r²SCAN is typically 20 to 30% too narrow, by our tests."], "values": {"electron_frohlich_coupling": 2.59, "electron_polaron_binding_meV": 136, "electron_polaron_mass_m_e": 1.1, "hole_frohlich_coupling": 4.32, "hole_polaron_binding_meV": 233, "hole_polaron_mass_m_e": 5.5, "mean_longitudinal_polar_phonon_meV": 51}, "structure": {"cell": {"a": 10.525}, "sites": [["Rb", "4a", 0.375, 0.375, 0.375], ["Rb", "8c", 0.7619, 0.7619, 0.7619], ["P", "24e", 0.0405, 0.8206, 0.5475], ["N", "8c", 0.1994, 0.1994, 0.1994], ["N", "12d", 0.125, 0.1914, 0.4414], ["N", "24e", 0.0109, 0.3466, 0.2767]], "relaxed_in": "r²SCAN", "starting_structure": "a calculated one from the Materials Project"}, "ground_state": {"method": "r²SCAN", "program": "dft", "energy_above_hull_meV_per_atom": 0, "magnetic_order": "none"}, "notes_on_the_results": {"notes": ["ε∞ is 3.32 and ε₀ is 7.69, and 1/ε∞ − 1/ε₀, as a mean over directions, is 0.171. The longitudinal polar modes that screen most lie between 10 and 156 meV. One mean stands for them only roughly.", "Electrons, at Γ: the conductivity mass is 0.64, and α uses ⟨√m⟩² = 0.62. Summed over the polar modes, α is 2.59, and with a mean phonon of 51 meV the length √(ħ/2mω) is 11.0 Å. The polaron is bound by 136 meV, and its mass is 1.1.", "Holes, at Γ: the conductivity mass is 1.9, and α uses ⟨√m⟩² = 1.7. Summed over the polar modes, α is 4.32, and with a mean phonon of 51 meV the length √(ħ/2mω) is 6.6 Å. The polaron is bound by 233 meV, and its mass is 5.5.", "Each band within 0.12 eV of an edge is calculated out to 0.4 Å⁻¹ from it, and interpolated smoothly between the calculated directions. The conductivity mass is from the carriers' mean squared speed in those bands, by Boltzmann's weights. Their kT is set to two fifths of the phonons' energy, so that a parabolic band's current would be carried at that energy.", "For the coupling and the range of masses, a band is taken as a parabola in each direction, which understates α and the polaron's mass where it flattens further out. Where it doesn't reach the phonons' energy, the parabola is fitted where it comes nearest to that, and is rough. In the coupling, a split-off band counts by its Boltzmann factor at 300 K, or is left out if it's over 0.04 eV away and flat in some direction. A polaron's mass is the conductivity mass times the factor that Feynman's whole solution gives for the ellipsoid that best fits its band."]}, "run_times": {"this_property": ["r²SCAN DFPT Γ-point phonons, permittivity and Born charges with their ground state (80 atoms, 3×3×3 k-mesh, further k-points of its own for the field's response): 9.4 min on 16 vCPUs (Intel Xeon).", "r²SCAN single point with band energies (80 atoms, 3×3×3 k-mesh, bands at 49 k-points): 1.7 min on 16 vCPUs (Intel Xeon).", "Together these used 3.0 vCPU-hours."]}}